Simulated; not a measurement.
{"material": "amorphous SiO₂/largely crystalline HfO₂ with an oxide layer of 75% V and 25% Nb", "family": "dipole layers between amorphous silica and largely crystalline hafnia", "design": {"dopant": "V", "codopant": "Nb", "share": 25}, "added_cations_1e14_per_cm2": {"Nb": 1.81, "V": 5.44}, "method": "Learned potentials made this structure. NEP89 quenched the two films, and PET-MAD relaxed them, and then, with every mass set to 25 u, melted the middle of the stack at 5000 K, held it at 3200 K for 4.5 ps, cooled it to 1400 K in 9 ps and then to 100 K, and relaxed it. r²SCAN at 500 eV (PAW, Γ point, dipole correction) then relaxed it for up to 12 steps, towards 0.12 eV/Å. Atoms tagged 0 stayed where the potentials put them, and those tagged 2 moved as one body. The undoped stacks' and crystalline oxides' values were calculated beforehand in the DFT code, with the same PAW files. A threshold shift is the vacuum step of a blank, which is the same stack with a layer of HfO₂, less this stack's.", "check_against_measurements": "This method missed its check: for six elements, differences between mean shifts were 0.32 V off, where 0.25 was allowed and predicting no change gives 0.44. That supports a large change's direction, and not its size. The other quantities are unchecked. No measured shift was compared for Nb. No measured shift was compared for V.", "limits": "There is no silicon channel, gate metal or fixed charge, and the layer was put at the interface by hand. The potentials have no explicit long-range electrostatics. PET-MAD's energies favour large dipoles more than r²SCAN's do, so it probably exaggerates differences between layers. The slab's free faces can set its gap. The melt's height is fixed by an assumed volume for each oxide, which the added thickness mostly repeats.", "note": "This is one small glass. Its step scatters from glass to glass by 0.6 to 1.2 V, depending on the layer, so only the mean of many is a prediction. A state's shares are as the DFT code divides it among the atoms, and another division would give other shares.", "zero_of_the_shifts": "The blank only adds HfO₂ to HfO₂, which should shift nothing, yet its vacuum step lies 0.26 ± 0.05 V from that of the stack with no layer, for an unknown cause. So the zero of these shifts is unsure by about that much, and those from the blank were mostly more negative than the measured ones.", "threshold_shift_of_all_cells_V": {"mean": -0.271, "standard_error": 0.072, "cells": 125, "mean_from_the_stack_with_no_layer": -0.012}, "r2SCAN": {"vacuum_step_hafnia_less_silica_eV": -0.986, "slab_gap_eV": 1.353, "highest_filled_state_shares": {"O": 0.95, "Si": 0.0, "Hf": 0.05, "V": 0.0, "Nb": 0.0}, "lowest_empty_state_shares": {"O": 0.24, "Si": 0.0, "Hf": 0.03, "V": 0.72, "Nb": 0.0}, "threshold_shift_V": -0.839, "largest_force_left_eV_per_angstrom": 0.083, "dopants": {"Nb": {"effective_coordination_number": 5.64, "oxygen_bond_angstrom": 1.992, "share_of_its_oxygens_on_Si": 0.09, "share_of_its_oxygens_on_Hf": 0.82}, "V": {"effective_coordination_number": 3.91, "oxygen_bond_angstrom": 1.714, "share_of_its_oxygens_on_Si": 0.17, "share_of_its_oxygens_on_Hf": 0.62}}, "Si_O_Si_bridges": 44, "oxygens_on_one_Si": 8, "O_O_bonds": 0}, "structure_from_the_learned_potentials": {"cell_angstrom": [10.5, 10.5, 30.0], "elements": "O Si O O O O O O Si Si O O O Si O O O Si O O Si O O O Si Si O Si Si Si Si O O O O O O Si Si O Si O Si O O O O O Si Si O O O Si O O O Si O O Si O Si O O Si Si O O O O O Hf O O O Hf O O O O O O O O O Hf O Hf O O O O O O O Hf O O O O O Hf O Hf O O O Hf O Hf Hf Hf O O O Hf O Hf Hf O O O Hf Hf O Hf O Hf O O Hf O O O Hf O Hf Hf Hf O Hf O O O O O O O O O V O O V V O O O O O O V O O V V Nb O Nb O O", "tags": "1100001100011111010100011011000110001000100101011100010010010101011010002121112222112222121221221112211112122222121211112112212221221111121221111111111111111111111111111111", "positions_angstrom": [[9.766, 4.192, 12.101], [0.689, 1.304, 9.347], [7.84, 9.416, 5.752], [8.157, 5.403, 7.541], [1.144, 0.239, 5.998], [3.814, 4.537, 5.739], [7.344, 8.743, 10.27], [6.959, 0.863, 9.679], [5.002, 1.686, 6.274], [2.759, 5.348, 6.701], [5.724, 2.92, 5.528], [3.322, 0.573, 12.321], [5.098, 9.91, 10.68], [4.654, 10.109, 12.267], [7.129, 4.506, 11.63], [4.791, 9.081, 15.72], [7.448, 3.324, 9.049], [8.622, 5.118, 11.388], [1.737, 1.59, 8.12], [4.284, 8.686, 12.929], [8.158, 5.497, 5.913], [0.932, 2.723, 5.8], [3.029, 6.828, 6.12], [9.143, 5.12, 9.856], [8.595, 8.238, 11.195], [9.995, 9.21, 8.804], [9.892, 8.504, 10.251], [0.592, 3.357, 11.61], [6.322, 9.556, 6.318], [4.019, 7.942, 6.736], [8.679, 4.283, 8.591], [3.064, 6.164, 13.403], [8.543, 6.705, 11.743], [1.177, 5.092, 6.6], [6.14, 9.698, 7.935], [0.122, 8.522, 5.755], [1.012, 2.05, 12.497], [4.744, 5.787, 8.598], [5.435, 4.437, 5.982], [9.903, 0.354, 8.853], [3.029, 4.672, 12.834], [5.652, 0.36, 5.657], [0.051, 3.935, 6.378], [4.522, 4.326, 12.291], [9.838, 3.474, 7.773], [5.344, 2.915, 10.306], [8.956, 8.503, 7.791], [1.476, 0.428, 10.471], [1.734, 0.654, 12.056], [6.274, 2.231, 9.16], [4.578, 7.365, 8.172], [5.369, 8.294, 5.904], [9.338, 4.465, 5.424], [6.075, 0.847, 14.759], [8.583, 6.984, 5.513], [2.973, 9.179, 6.645], [0.306, 2.707, 10.122], [1.333, 9.26, 6.602], [5.412, 1.902, 7.819], [5.282, 5.579, 10.088], [9.041, 8.372, 6.169], [5.796, 0.304, 13.234], [1.845, 1.586, 6.501], [6.943, 2.235, 14.641], [5.596, 4.886, 7.545], [5.594, 4.317, 11.097], [6.346, 9.859, 9.603], [3.397, 1.702, 6.091], [8.776, 9.118, 12.562], [3.217, 5.222, 8.284], [0.969, 8.95, 8.159], [6.674, 5.241, 5.284], [6.437, 7.768, 24.29], [9.248, 0.476, 18.895], [10.393, 6.03, 24.663], [3.762, 6.155, 21.011], [7.753, 8.041, 20.005], [7.79, 6.516, 18.341], [2.335, 9.526, 24.71], [5.14, 9.517, 24.66], [2.653, 4.271, 22.886], [10.434, 4.282, 22.7], [3.916, 9.437, 20.835], [6.649, 9.691, 20.455], [2.335, 6.02, 24.704], [7.909, 0.772, 22.899], [6.435, 0.769, 24.286], [7.581, 9.522, 24.716], [9.119, 4.332, 20.493], [10.44, 0.773, 22.703], [0.024, 8.109, 14.656], [10.385, 2.533, 24.654], [2.659, 0.771, 22.895], [0.949, 9.992, 12.896], [5.19, 7.763, 22.702], [7.912, 7.776, 22.906], [3.53, 0.045, 16.652], [9.902, 7.887, 19.322], [9.48, 0.034, 14.894], [5.183, 4.268, 22.694], [2.329, 2.525, 24.705], [1.479, 8.444, 20.508], [5.051, 0.39, 19.919], [9.109, 9.428, 21.054], [3.711, 7.682, 14.538], [10.442, 7.787, 22.71], [2.158, 9.203, 18.034], [7.906, 4.277, 22.893], [3.773, 6.02, 23.177], [7.576, 2.522, 24.705], [9.024, 6.026, 23.19], [1.186, 4.274, 24.283], [1.155, 8.12, 16.419], [5.188, 0.764, 22.699], [8.961, 6.362, 21.088], [5.138, 6.013, 24.655], [3.398, 7.746, 19.908], [10.283, 6.511, 16.975], [8.629, 0.04, 16.906], [0.925, 5.033, 18.085], [5.134, 2.521, 24.652], [4.698, 1.183, 15.527], [1.947, 3.553, 19.061], [1.191, 7.776, 24.293], [1.186, 0.775, 24.288], [4.907, 4.941, 18.672], [3.775, 9.521, 23.182], [7.581, 6.019, 24.714], [9.019, 2.526, 23.18], [0.818, 5.829, 20.376], [10.391, 9.534, 24.674], [3.77, 2.522, 23.176], [7.533, 9.105, 18.066], [7.263, 4.254, 20.168], [6.304, 6.837, 20.498], [8.121, 0.756, 20.533], [1.312, 0.948, 19.936], [6.431, 4.27, 24.282], [0.444, 9.772, 19.152], [9.028, 9.526, 23.194], [2.66, 7.774, 22.898], [5.558, 5.07, 20.549], [9.099, 2.442, 21.096], [5.159, 6.667, 15.923], [2.702, 3.587, 14.048], [5.111, 10.037, 17.998], [1.873, 4.372, 11.71], [2.504, 6.351, 18.475], [7.675, 7.564, 16.003], [2.578, 6.694, 16.052], [2.201, 1.616, 16.137], [2.413, 3.241, 15.719], [10.33, 9.489, 17.188], [1.064, 4.069, 16.329], [8.238, 3.089, 15.519], [2.548, 2.079, 19.637], [6.52, 1.673, 19.894], [9.726, 4.344, 18.67], [2.434, 9.215, 15.316], [3.733, 2.214, 20.881], [4.782, 7.581, 18.266], [9.514, 3.092, 14.604], [10.035, 9.453, 13.764], [7.99, 4.803, 16.142], [6.94, 10.31, 15.758], [8.468, 6.318, 16.846], [0.16, 7.277, 20.794], [4.067, 5.848, 17.276], [3.682, 4.073, 16.548], [6.017, 8.477, 16.991], [8.552, 2.026, 16.834], [3.536, 1.27, 18.492]]}, "structure_after_r2SCAN": {"cell_angstrom": [10.5, 10.5, 30.0], "elements": "O Si O O O O O O Si Si O O O Si O O O Si O O Si O O O Si Si O Si Si Si Si O O O O O O Si Si O Si O Si O O O O O Si Si O O O Si O O O Si O O Si O Si O O Si Si O O O O O Hf O O O Hf O O O O O O O O O Hf O Hf O O O O O O O Hf O O O O O Hf O Hf O O O Hf O Hf Hf Hf O O O Hf O Hf Hf O O O Hf Hf O Hf O Hf O O Hf O O O Hf O Hf Hf Hf O Hf O O O O O O O O O V O O V V O O O O O O V O O V V Nb O Nb O O", "tags": "1100001100011111010100011011000110001000100101011100010010010101011010002121112222112222121221221112211112122222121211112112212221221111121221111111111111111111111111111111", "positions_angstrom": [[9.795, 4.234, 12.079], [0.672, 1.304, 9.32], [7.84, 9.416, 5.752], [8.157, 5.403, 7.541], [1.144, 0.239, 5.998], [3.814, 4.537, 5.739], [7.245, 8.699, 10.229], [6.938, 0.849, 9.697], [5.002, 1.686, 6.274], [2.759, 5.348, 6.701], [5.724, 2.92, 5.528], [3.227, 0.515, 12.305], [4.982, 9.916, 10.553], [4.537, 10.04, 12.137], [7.138, 4.486, 11.625], [4.626, 9.045, 15.462], [7.448, 3.324, 9.049], [8.619, 5.126, 11.381], [1.737, 1.59, 8.12], [4.166, 8.59, 12.723], [8.158, 5.497, 5.913], [0.932, 2.723, 5.8], [3.029, 6.828, 6.12], [9.134, 5.128, 9.85], [8.504, 8.232, 11.144], [9.995, 9.21, 8.804], [9.83, 8.517, 10.249], [0.559, 3.336, 11.547], [6.322, 9.556, 6.318], [4.019, 7.942, 6.736], [8.679, 4.283, 8.591], [2.906, 6.116, 13.207], [8.494, 6.713, 11.72], [1.177, 5.092, 6.6], [6.14, 9.698, 7.935], [0.122, 8.522, 5.755], [0.937, 2.029, 12.452], [4.744, 5.787, 8.598], [5.435, 4.437, 5.982], [9.903, 0.354, 8.853], [2.986, 4.617, 12.683], [5.652, 0.36, 5.657], [0.051, 3.935, 6.378], [4.526, 4.33, 12.265], [9.838, 3.474, 7.773], [5.341, 2.914, 10.294], [8.956, 8.503, 7.791], [1.466, 0.427, 10.424], [1.651, 0.633, 12.013], [6.276, 2.224, 9.159], [4.578, 7.365, 8.172], [5.369, 8.294, 5.904], [9.338, 4.465, 5.424], [5.907, 0.799, 14.582], [8.583, 6.984, 5.513], [2.973, 9.179, 6.645], [0.22, 2.681, 10.084], [1.333, 9.26, 6.602], [5.412, 1.902, 7.819], [5.3, 5.577, 10.079], [9.041, 8.372, 6.169], [5.705, 0.197, 13.076], [1.845, 1.586, 6.501], [6.748, 2.197, 14.445], [5.596, 4.886, 7.545], [5.608, 4.311, 11.08], [6.295, 9.859, 9.576], [3.397, 1.702, 6.091], [8.594, 9.164, 12.481], [3.217, 5.222, 8.284], [0.969, 8.95, 8.159], [6.674, 5.241, 5.284], [6.2, 7.694, 24.007], [9.059, 0.428, 18.677], [10.156, 5.955, 24.38], [3.559, 6.058, 20.735], [7.542, 7.942, 19.746], [7.589, 6.451, 18.057], [2.098, 9.452, 24.428], [4.902, 9.443, 24.377], [2.416, 4.196, 22.604], [10.197, 4.207, 22.417], [3.69, 9.37, 20.573], [6.443, 9.605, 20.202], [2.098, 5.946, 24.421], [7.672, 0.697, 22.616], [6.198, 0.695, 24.004], [7.344, 9.448, 24.433], [8.935, 4.261, 20.22], [10.203, 0.698, 22.42], [-0.189, 8.094, 14.495], [10.148, 2.459, 24.371], [2.422, 0.696, 22.612], [0.809, 9.973, 12.788], [4.953, 7.688, 22.418], [7.675, 7.701, 22.622], [3.342, -0.016, 16.412], [9.698, 7.801, 19.051], [9.335, 0.066, 14.76], [4.946, 4.193, 22.411], [2.092, 2.451, 24.422], [1.27, 8.342, 20.259], [4.857, 0.297, 19.674], [8.91, 9.344, 20.775], [3.544, 7.628, 14.333], [10.205, 7.712, 22.428], [1.973, 9.115, 17.826], [7.669, 4.202, 22.61], [3.536, 5.946, 22.894], [7.339, 2.448, 24.422], [8.787, 5.951, 22.906], [0.948, 4.2, 24.0], [0.985, 8.064, 16.235], [4.951, 0.69, 22.416], [8.735, 6.297, 20.801], [4.901, 5.939, 24.372], [3.202, 7.664, 19.667], [10.094, 6.449, 16.718], [8.452, 0.006, 16.726], [0.73, 4.953, 17.8], [4.897, 2.446, 24.369], [4.5, 1.133, 15.297], [1.762, 3.467, 18.751], [0.954, 7.701, 24.01], [0.949, 0.7, 24.005], [4.724, 4.866, 18.415], [3.538, 9.447, 22.899], [7.344, 5.944, 24.431], [8.782, 2.452, 22.897], [0.594, 5.737, 20.124], [10.154, 9.459, 24.391], [3.533, 2.447, 22.892], [7.344, 9.027, 17.833], [7.087, 4.206, 19.866], [6.093, 6.735, 20.228], [7.9, 0.685, 20.296], [1.124, 0.884, 19.683], [6.194, 4.196, 23.999], [0.234, 9.705, 18.945], [8.791, 9.452, 22.911], [2.423, 7.699, 22.615], [5.364, 4.96, 20.293], [8.87, 2.374, 20.817], [4.983, 6.607, 15.691], [2.622, 3.532, 13.873], [4.924, 9.961, 17.752], [1.892, 4.278, 11.519], [2.307, 6.27, 18.246], [7.493, 7.531, 15.73], [2.393, 6.62, 15.83], [1.992, 1.523, 15.919], [2.222, 3.154, 15.509], [10.145, 9.432, 16.988], [0.844, 3.977, 16.043], [8.044, 3.044, 15.316], [2.357, 2.012, 19.372], [6.3, 1.603, 19.667], [9.554, 4.263, 18.399], [2.247, 9.136, 15.105], [3.522, 2.178, 20.622], [4.595, 7.513, 18.02], [9.322, 3.003, 14.402], [9.877, 9.472, 13.643], [7.785, 4.779, 15.848], [6.757, 10.273, 15.592], [8.284, 6.278, 16.563], [-0.058, 7.191, 20.529], [3.878, 5.791, 17.049], [3.453, 3.991, 16.374], [5.836, 8.423, 16.737], [8.333, 1.995, 16.641], [3.352, 1.195, 18.241]]}, "run_times": ["melt and quench of 2 cells with the learned potential PET-MAD, 64 runs (172 atoms): 3,737 to 7,446 s each on 4 vCPUs (AMD EPYC, Intel Xeon).", "r²SCAN relaxation, 128 runs (172 atoms): 113 to 1,363 s each on 16 vCPUs (AMD EPYC, Intel Xeon).", "HSE06 single point, 4 runs (172 atoms): 660 to 1,230 s each on 16 vCPUs (AMD EPYC, Intel Xeon)."]}